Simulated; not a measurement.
{"formula": "La2Pt4SnSb3", "space_group": "P-4m2", "property": "electric field gradients and quadrupole couplings", "method": {"name": "r²SCAN", "program": "dft", "known_error": "These runs use's own PAW data, which differ from the ground state's."}, "notes": ["The gradients are for atoms at rest. Vzz is the tensor's principal value of largest size. A coupling is the size of eQVzz/h, for the isotope's tabulated quadrupole moment Q (Stone, IAEA, INDC(NDS)-0833, 2021). A site's number counts its element's sites in the structure's order.", "Spin–orbit coupling is left out, which can move the gradients at and beside Pt, Sn and Sb. In our tests it moved some heavy elements' by next to nothing, and Bi's in Bi₂Se₃ by over half."], "caution": "Some of these results are doubtful; see the notes after them.", "structure": {"cell": {"a": 4.642, "c": 10.611}, "sites": [["La", "2g", 0, 0.5, 0.2368], ["Pt", "1a", 0, 0, 0], ["Pt", "1b", 0.5, 0.5, 0], ["Pt", "2g", 0, 0.5, 0.6266], ["Sn", "1c", 0.5, 0.5, 0.5], ["Sb", "1d", 0, 0, 0.5], ["Sb", "2g", 0, 0.5, 0.872]], "relaxed_in": "r²SCAN", "starting_structure": "a calculated one from the Alexandria database"}, "values": {"sites": {"La": {"Vzz_1e21_V_per_m2": -2.15, "asymmetry": 0.89, "isotope": "139La", "quadrupole_coupling_size_MHz": 10.7, "highest_NQR_line_MHz": 2.1}, "Pt1": {"Vzz_1e21_V_per_m2": -11.0, "asymmetry": 0.0, "Vzz_axis": "along c"}, "Pt2": {"Vzz_1e21_V_per_m2": -10.9, "asymmetry": 0.0, "Vzz_axis": "along c"}, "Pt3": {"Vzz_1e21_V_per_m2": 5.32, "asymmetry": 0.72, "Vzz_axis": "at right angles to c"}, "Sn": {"Vzz_1e21_V_per_m2": -13.5, "asymmetry": 0.0}, "Sb1": {"Vzz_1e21_V_per_m2": -12.8, "asymmetry": 0.0, "isotope": "121Sb", "quadrupole_coupling_size_MHz": 168, "highest_NQR_line_MHz": 50.3}, "Sb2": {"Vzz_1e21_V_per_m2": -1.22, "asymmetry": 0.75, "isotope": "121Sb", "quadrupole_coupling_size_MHz": 16.0, "highest_NQR_line_MHz": 4.41}}}, "ground_state": {"method": "r²SCAN", "program": "dft", "energy_above_hull_meV_per_atom": 34, "magnetic_order": "none"}, "notes_on_the_results": {"notes": ["By Löwdin's projections in the DFT code, Pt1's d orbitals hold 9.13 electrons, and dxy + dx²−y² − (dxz + dyz)/2 − dz² is +0.05, with z along the axis of Vzz; Pt2's d orbitals hold 9.13 electrons, and dxy + dx²−y² − (dxz + dyz)/2 − dz² is +0.05, with z along the axis of Vzz; Pt3's d orbitals hold 9.07 electrons, and dxy + dx²−y² − (dxz + dyz)/2 − dz² is +0.02, with z along the axis of Vzz. These counts move charge from anions to cations, so they compare only between sites with like neighbours, and to about 0.03 electron. A positive imbalance makes Vzz more positive, but uneven p orbitals, which aren't counted, often outweigh it.", "The gradient at Pt1, Pt2 and Pt3 is what is left of large parts that cancel.", "At La, Sn, Sb1 and Sb2, a coarser mesh of k-points may change the gradient by up to a quarter, or by 0.04 × 10²¹ V/m² where it is small.", "We haven't compared a gradient at Pt1, Pt2 and Pt3 with measurement, so the known error doesn't cover it.", "Where the asymmetry is near 1, Vzz's sign and axis say little."]}, "run_times": {"this_property": ["r²SCAN single point with electric field gradients (10 atoms, 1,690 k-points): 3.4 min on 4 vCPUs (Intel Xeon).", "r²SCAN single point with electric field gradients on a coarser k-mesh as a check (10 atoms, 784 k-points): 2.2 min on 4 vCPUs (Intel Xeon).", "r²SCAN single point (10 atoms, 384 k-points): 45 s on 4 vCPUs (AMD EPYC).", "Together these used 25 vCPU-minutes."]}}